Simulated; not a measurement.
{"series": "A free film of a compound in the phase polar orthorhombic (Pca2₁) with (100) faces, 6 layers of cations thick, at its crystal's own lattice, with 1 × (HCl taken up) on each face of the cell", "what_changes": "the compound", "about": "These values are gathered from the members' own records, and the series may have further members that aren't given here. A pair of members is compared in the methods that have both. The methods disagree on it if two put it in opposite orders, each by more than any stated margin, and it's otherwise too close to tell if one is within that margin. Signs are counted likewise. A percentage is null where the mean size is within the margin. Agreement between methods doesn't show that they're right.", "quantities": [{"quantity": "the mean surface energy of its two faces, against free HCl at 0 K, in J/m²", "methods_and_checks": ["Single points, in VASP unless another code is named, on r²SCAN+rVV10 structures that the learned potential PET-MAD searched, at 0 K with static nuclei. One-shot HSE06 is HSE06's energy and levels on r²SCAN+rVV10's orbitals, without self-consistency. It hasn't been checked against measurements. A search with twice the effort, from another seed, found a lower form, by over 0.02 J/m², in 3 of 34 films with an ending or moved ions that keep their phase. The largest gain was 0.09 J/m², or 8% of their mean surface energy. The records give the forms so found, but a film with no such start may have missed as much."], "members": [{"member": "ZrO2", "note": "The bare film that its change counts from is only metastable, 0.03 J/m² over one that has left the phase, in r²SCAN+rVV10.", "r²SCAN+rVV10": 0.691, "r²SCAN": 0.573, "PBEsol": 0.473, "LDA": 0.443, "one-shot HSE06": 0.532, "HSE06": 0.529}, {"member": "Hf0.5Zr0.5O2", "note": "The bare film that its change counts from is only metastable, 0.04 J/m² over one that has left the phase, in r²SCAN+rVV10.", "r²SCAN+rVV10": 0.774, "r²SCAN": 0.651, "PBEsol": 0.536, "LDA": 0.499, "one-shot HSE06": 0.6, "HSE06": 0.595}], "agreement": {"margin": 0.02, "all methods": {"on_each_member's_sign": {"agree": 2, "disagree": 0}, "on_each_pair's_order": {"agree": 1, "disagree": 0}}, "r²SCAN against r²SCAN+rVV10": {"on_each_member's_sign": {"agree": 2, "disagree": 0}, "on_each_pair's_order": {"agree": 1, "disagree": 0}, "mean_difference": -0.12, "mean_absolute_difference_as_percent_of_the_mean_size": 16.5, "mean_absolute_difference_in_changes_between_members_as_percent_of_their_mean_size": 6.0}, "PBEsol against r²SCAN+rVV10": {"on_each_member's_sign": {"agree": 2, "disagree": 0}, "on_each_pair's_order": {"agree": 1, "disagree": 0}, "mean_difference": -0.228, "mean_absolute_difference_as_percent_of_the_mean_size": 31.1, "mean_absolute_difference_in_changes_between_members_as_percent_of_their_mean_size": 24.1}, "LDA against r²SCAN+rVV10": {"on_each_member's_sign": {"agree": 2, "disagree": 0}, "on_each_pair's_order": {"agree": 1, "disagree": 0}, "mean_difference": -0.261, "mean_absolute_difference_as_percent_of_the_mean_size": 35.7, "mean_absolute_difference_in_changes_between_members_as_percent_of_their_mean_size": 32.5}, "one-shot HSE06 against r²SCAN+rVV10": {"on_each_member's_sign": {"agree": 2, "disagree": 0}, "on_each_pair's_order": {"agree": 1, "disagree": 0}, "mean_difference": -0.166, "mean_absolute_difference_as_percent_of_the_mean_size": 22.7, "mean_absolute_difference_in_changes_between_members_as_percent_of_their_mean_size": 18.1}, "HSE06 against r²SCAN+rVV10": {"on_each_member's_sign": {"agree": 2, "disagree": 0}, "on_each_pair's_order": {"agree": 1, "disagree": 0}, "mean_difference": -0.17, "mean_absolute_difference_as_percent_of_the_mean_size": 23.3, "mean_absolute_difference_in_changes_between_members_as_percent_of_their_mean_size": 20.5}}}, {"quantity": "the film's energy over the compound's usual crystal, against free HCl at 0 K, in meV per cation", "methods_and_checks": ["Single points, in VASP unless another code is named, on r²SCAN+rVV10 structures that the learned potential PET-MAD searched, at 0 K with static nuclei. One-shot HSE06 is HSE06's energy and levels on r²SCAN+rVV10's orbitals, without self-consistency. It hasn't been checked against measurements. A search with twice the effort, from another seed, found a lower form, by over 0.02 J/m², in 3 of 34 films with an ending or moved ions that keep their phase. The largest gain was 0.09 J/m², or 8% of their mean surface energy. The records give the forms so found, but a film with no such start may have missed as much."], "members": [{"member": "ZrO2", "note": "The bare film that its change counts from is only metastable, 0.03 J/m² over one that has left the phase, in r²SCAN+rVV10.", "r²SCAN+rVV10": 219.6, "r²SCAN": 203.4, "PBEsol": 178.8, "LDA": 158.7, "one-shot HSE06": 204.9, "HSE06": 204.4}, {"member": "Hf0.5Zr0.5O2", "note": "The bare film that its change counts from is only metastable, 0.04 J/m² over one that has left the phase, in r²SCAN+rVV10.", "r²SCAN+rVV10": 244.1, "r²SCAN": 227.4, "PBEsol": 197.4, "LDA": 175.7, "one-shot HSE06": 225.2, "HSE06": 224.4}], "agreement": {"margin": 3.0, "all methods": {"on_each_member's_sign": {"agree": 2, "disagree": 0}, "on_each_pair's_order": {"agree": 1, "disagree": 0}}, "r²SCAN against r²SCAN+rVV10": {"on_each_member's_sign": {"agree": 2, "disagree": 0}, "on_each_pair's_order": {"agree": 1, "disagree": 0}, "mean_difference": -16.4, "mean_absolute_difference_as_percent_of_the_mean_size": 7.1, "mean_absolute_difference_in_changes_between_members_as_percent_of_their_mean_size": 2.0}, "PBEsol against r²SCAN+rVV10": {"on_each_member's_sign": {"agree": 2, "disagree": 0}, "on_each_pair's_order": {"agree": 1, "disagree": 0}, "mean_difference": -43.7, "mean_absolute_difference_as_percent_of_the_mean_size": 18.9, "mean_absolute_difference_in_changes_between_members_as_percent_of_their_mean_size": 24.1}, "LDA against r²SCAN+rVV10": {"on_each_member's_sign": {"agree": 2, "disagree": 0}, "on_each_pair's_order": {"agree": 1, "disagree": 0}, "mean_difference": -64.7, "mean_absolute_difference_as_percent_of_the_mean_size": 27.9, "mean_absolute_difference_in_changes_between_members_as_percent_of_their_mean_size": 30.6}, "one-shot HSE06 against r²SCAN+rVV10": {"on_each_member's_sign": {"agree": 2, "disagree": 0}, "on_each_pair's_order": {"agree": 1, "disagree": 0}, "mean_difference": -16.8, "mean_absolute_difference_as_percent_of_the_mean_size": 7.2, "mean_absolute_difference_in_changes_between_members_as_percent_of_their_mean_size": 17.1}, "HSE06 against r²SCAN+rVV10": {"on_each_member's_sign": {"agree": 2, "disagree": 0}, "on_each_pair's_order": {"agree": 1, "disagree": 0}, "mean_difference": -17.4, "mean_absolute_difference_as_percent_of_the_mean_size": 7.5, "mean_absolute_difference_in_changes_between_members_as_percent_of_their_mean_size": 18.4}}}, {"quantity": "the film's gap, in eV", "methods_and_checks": ["Single points, in VASP unless another code is named, on r²SCAN+rVV10 structures that the learned potential PET-MAD searched, at 0 K with static nuclei. One-shot HSE06 is HSE06's energy and levels on r²SCAN+rVV10's orbitals, without self-consistency. The crystals' ionisation energies in HSE06, one-shot or self-consistent, against 9 from photoemission on oxides and GaN: 7% off on average (our mark is 10%), and 3 are too large in size; the changes between them are 71% off (mark 50%), and 24 of 27 go the right way. This missed our marks. A search with twice the effort, from another seed, found a lower form, by over 0.02 J/m², in 3 of 34 films with an ending or moved ions that keep their phase. The largest gain was 0.09 J/m², or 8% of their mean surface energy. The records give the forms so found, but a film with no such start may have missed as much. With hydrogen on the faces, the levels depend on which of several nearly tied arrangements is lowest. In 33 of our first 94 watered films with several forms, those within 0.1 eV of each other differed by over 0.5 eV in the vacuum's step, and by up to 1.9 eV, or 30% of an ionisation energy. One-shot gaps are wider than self-consistent ones by 10% in TiO2, 32% in CeO2, and within 5% of them in our other compounds that had both."], "members": [{"member": "ZrO2", "note": "The bare film that its change counts from is only metastable, 0.03 J/m² over one that has left the phase, in r²SCAN+rVV10.", "r²SCAN+rVV10": 3.88, "one-shot HSE06": 5.02, "HSE06": 4.89}, {"member": "Hf0.5Zr0.5O2", "note": "The bare film that its change counts from is only metastable, 0.04 J/m² over one that has left the phase, in r²SCAN+rVV10.", "r²SCAN+rVV10": 3.77, "one-shot HSE06": 4.92, "HSE06": 4.79}], "agreement": {"margin": 0.05, "all methods": {"on_each_member's_sign": {"agree": 2, "disagree": 0}, "on_each_pair's_order": {"agree": 1, "disagree": 0}}, "one-shot HSE06 against r²SCAN+rVV10": {"on_each_member's_sign": {"agree": 2, "disagree": 0}, "on_each_pair's_order": {"agree": 1, "disagree": 0}, "mean_difference": 1.14, "mean_absolute_difference_as_percent_of_the_mean_size": 29.9, "mean_absolute_difference_in_changes_between_members_as_percent_of_their_mean_size": 9.1}, "HSE06 against r²SCAN+rVV10": {"on_each_member's_sign": {"agree": 2, "disagree": 0}, "on_each_pair's_order": {"agree": 1, "disagree": 0}, "mean_difference": 1.01, "mean_absolute_difference_as_percent_of_the_mean_size": 26.5, "mean_absolute_difference_in_changes_between_members_as_percent_of_their_mean_size": 9.1}}}, {"quantity": "the crystal's ionisation energy through the film's faces, as their mean, in eV", "methods_and_checks": ["Single points, in VASP unless another code is named, on r²SCAN+rVV10 structures that the learned potential PET-MAD searched, at 0 K with static nuclei. One-shot HSE06 is HSE06's energy and levels on r²SCAN+rVV10's orbitals, without self-consistency. The crystals' ionisation energies in HSE06, one-shot or self-consistent, against 9 from photoemission on oxides and GaN: 7% off on average (our mark is 10%), and 3 are too large in size; the changes between them are 71% off (mark 50%), and 24 of 27 go the right way. This missed our marks. A search with twice the effort, from another seed, found a lower form, by over 0.02 J/m², in 3 of 34 films with an ending or moved ions that keep their phase. The largest gain was 0.09 J/m², or 8% of their mean surface energy. The records give the forms so found, but a film with no such start may have missed as much. With hydrogen on the faces, the levels depend on which of several nearly tied arrangements is lowest. In 33 of our first 94 watered films with several forms, those within 0.1 eV of each other differed by over 0.5 eV in the vacuum's step, and by up to 1.9 eV, or 30% of an ionisation energy. One-shot gaps are wider than self-consistent ones by 10% in TiO2, 32% in CeO2, and within 5% of them in our other compounds that had both."], "members": [{"member": "ZrO2", "note": "The bare film that its change counts from is only metastable, 0.03 J/m² over one that has left the phase, in r²SCAN+rVV10.", "r²SCAN+rVV10": 8.44, "one-shot HSE06": 9.18, "HSE06": 9.19}, {"member": "Hf0.5Zr0.5O2", "note": "The bare film that its change counts from is only metastable, 0.04 J/m² over one that has left the phase, in r²SCAN+rVV10.", "r²SCAN+rVV10": 8.45, "one-shot HSE06": 9.2, "HSE06": 9.2}], "agreement": {"margin": 0.05, "all methods": {"on_each_member's_sign": {"agree": 2, "disagree": 0}, "on_each_pair's_order": {"agree": 0, "disagree": 0, "too_close_to_tell": 1}}, "one-shot HSE06 against r²SCAN+rVV10": {"on_each_member's_sign": {"agree": 2, "disagree": 0}, "on_each_pair's_order": {"agree": 0, "disagree": 0, "too_close_to_tell": 1}, "mean_difference": 0.745, "mean_absolute_difference_as_percent_of_the_mean_size": 8.8, "mean_absolute_difference_in_changes_between_members_as_percent_of_their_mean_size": null}, "HSE06 against r²SCAN+rVV10": {"on_each_member's_sign": {"agree": 2, "disagree": 0}, "on_each_pair's_order": {"agree": 0, "disagree": 0, "too_close_to_tell": 1}, "mean_difference": 0.75, "mean_absolute_difference_as_percent_of_the_mean_size": 8.9, "mean_absolute_difference_in_changes_between_members_as_percent_of_their_mean_size": null}}}, {"quantity": "the energy of the change from the bare film, against free HCl at 0 K, in eV for each (HCl taken up)", "methods_and_checks": ["Single points, in VASP unless another code is named, on r²SCAN+rVV10 structures that the learned potential PET-MAD searched, at 0 K with static nuclei. One-shot HSE06 is HSE06's energy and levels on r²SCAN+rVV10's orbitals, without self-consistency. It hasn't been checked against measurements. A search with twice the effort, from another seed, found a lower form, by over 0.02 J/m², in 3 of 34 films with an ending or moved ions that keep their phase. The largest gain was 0.09 J/m², or 8% of their mean surface energy. The records give the forms so found, but a film with no such start may have missed as much."], "members": [{"member": "ZrO2", "note": "The bare film that its change counts from is only metastable, 0.03 J/m² over one that has left the phase, in r²SCAN+rVV10.", "r²SCAN+rVV10": -1.728, "r²SCAN": -1.497, "PBEsol": -1.581, "LDA": -2.079, "one-shot HSE06": -1.35, "HSE06": -1.356}, {"member": "Hf0.5Zr0.5O2", "note": "The bare film that its change counts from is only metastable, 0.04 J/m² over one that has left the phase, in r²SCAN+rVV10.", "r²SCAN+rVV10": -1.75, "r²SCAN": -1.513, "PBEsol": -1.604, "LDA": -2.106, "one-shot HSE06": -1.356, "HSE06": -1.359}], "agreement": {"margin": 0.03, "all methods": {"on_each_member's_sign": {"agree": 2, "disagree": 0}, "on_each_pair's_order": {"agree": 0, "disagree": 0, "too_close_to_tell": 1}}, "r²SCAN against r²SCAN+rVV10": {"on_each_member's_sign": {"agree": 2, "disagree": 0}, "on_each_pair's_order": {"agree": 0, "disagree": 0, "too_close_to_tell": 1}, "mean_difference": 0.234, "mean_absolute_difference_as_percent_of_the_mean_size": 13.5, "mean_absolute_difference_in_changes_between_members_as_percent_of_their_mean_size": null}, "PBEsol against r²SCAN+rVV10": {"on_each_member's_sign": {"agree": 2, "disagree": 0}, "on_each_pair's_order": {"agree": 0, "disagree": 0, "too_close_to_tell": 1}, "mean_difference": 0.146, "mean_absolute_difference_as_percent_of_the_mean_size": 8.4, "mean_absolute_difference_in_changes_between_members_as_percent_of_their_mean_size": null}, "LDA against r²SCAN+rVV10": {"on_each_member's_sign": {"agree": 2, "disagree": 0}, "on_each_pair's_order": {"agree": 0, "disagree": 0, "too_close_to_tell": 1}, "mean_difference": -0.354, "mean_absolute_difference_as_percent_of_the_mean_size": 20.3, "mean_absolute_difference_in_changes_between_members_as_percent_of_their_mean_size": null}, "one-shot HSE06 against r²SCAN+rVV10": {"on_each_member's_sign": {"agree": 2, "disagree": 0}, "on_each_pair's_order": {"agree": 0, "disagree": 0, "too_close_to_tell": 1}, "mean_difference": 0.386, "mean_absolute_difference_as_percent_of_the_mean_size": 22.2, "mean_absolute_difference_in_changes_between_members_as_percent_of_their_mean_size": null}, "HSE06 against r²SCAN+rVV10": {"on_each_member's_sign": {"agree": 2, "disagree": 0}, "on_each_pair's_order": {"agree": 0, "disagree": 0, "too_close_to_tell": 1}, "mean_difference": 0.381, "mean_absolute_difference_as_percent_of_the_mean_size": 21.9, "mean_absolute_difference_in_changes_between_members_as_percent_of_their_mean_size": null}}}, {"quantity": "the mean surface stress, in N/m", "methods_and_checks": ["Single points, in VASP unless another code is named, on r²SCAN+rVV10 structures that the learned potential PET-MAD searched, at 0 K with static nuclei. One-shot HSE06 is HSE06's energy and levels on r²SCAN+rVV10's orbitals, without self-consistency. It hasn't been checked against measurements. A search with twice the effort, from another seed, found a lower form, by over 0.02 J/m², in 3 of 34 films with an ending or moved ions that keep their phase. The largest gain was 0.09 J/m², or 8% of their mean surface energy. The records give the forms so found, but a film with no such start may have missed as much."], "members": [{"member": "ZrO2", "note": "The bare film that its change counts from is only metastable, 0.03 J/m² over one that has left the phase, in r²SCAN+rVV10.", "r²SCAN+rVV10": -2.04}, {"member": "Hf0.5Zr0.5O2", "note": "The bare film that its change counts from is only metastable, 0.04 J/m² over one that has left the phase, in r²SCAN+rVV10.", "r²SCAN+rVV10": -2.06}]}, {"quantity": "the polar shift in the film's middle, as a percentage of the crystal's", "methods_and_checks": ["Single points, in VASP unless another code is named, on r²SCAN+rVV10 structures that the learned potential PET-MAD searched, at 0 K with static nuclei. One-shot HSE06 is HSE06's energy and levels on r²SCAN+rVV10's orbitals, without self-consistency. It hasn't been checked against measurements. A search with twice the effort, from another seed, found a lower form, by over 0.02 J/m², in 3 of 34 films with an ending or moved ions that keep their phase. The largest gain was 0.09 J/m², or 8% of their mean surface energy. The records give the forms so found, but a film with no such start may have missed as much. With hydrogen on the faces, the levels depend on which of several nearly tied arrangements is lowest. In 33 of our first 94 watered films with several forms, those within 0.1 eV of each other differed by over 0.5 eV in the vacuum's step, and by up to 1.9 eV, or 30% of an ionisation energy."], "members": [{"member": "ZrO2", "note": "The bare film that its change counts from is only metastable, 0.03 J/m² over one that has left the phase, in r²SCAN+rVV10.", "r²SCAN+rVV10": 94.0}, {"member": "Hf0.5Zr0.5O2", "note": "The bare film that its change counts from is only metastable, 0.04 J/m² over one that has left the phase, in r²SCAN+rVV10.", "r²SCAN+rVV10": 95.0}]}]}